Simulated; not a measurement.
{"material": "amorphous Hf₅₀La₃₉Al₁₁ oxynitride with 13% N", "nominal_atomic_percent": {"Al": 4.16, "Hf": 18.92, "La": 14.75, "N": 8.08, "O": 54.09}, "how_its_cells_were_made": "The learned potential PET-MAD-S 1.6 cooled 6 melts of about 99 atoms (starting temperature 4300 to 4500 K) at 95 to 98 K/ps, with its pressure corrected to DFT's, to 45% of their starting temperature, and then to 300 K in a few ps. VASP, in r²SCAN+rVV10 without spin, then relaxed each glass's atoms and volume at 0 K. Springs kept the hot anions from pairing. So fast a quench leaves more disorder than a real glass has, and the composition may really crystallise or unmix.", "cell": "Number 5 of 6. One cell's values scatter about the glass's.", "atoms_in_the_cell": {"Al": 4, "Hf": 19, "La": 14, "N": 8, "O": 53}, "structure": {"method": "A learned potential's quench, last relaxed in r²SCAN+rVV10 by our DFT code.", "cubic_cell_side_angstrom": 11.136, "positions_angstrom": {"Al": [[3.26, 6.59, 4.55], [10.48, 1.16, 6.1], [0.68, 7.06, 5.85], [4.01, 3.99, 9.98]], "Hf": [[6.63, 0.01, 0.95], [4.72, 8.77, 0.1], [4.15, 4.15, 7.03], [8.94, 2.0, 1.16], [3.48, 5.39, 1.37], [0.13, 0.84, 3.38], [0.45, 10.5, 0.19], [10.76, 6.58, 0.67], [6.06, 3.05, 3.41], [5.98, 8.92, 3.25], [0.87, 3.09, 0.44], [9.09, 0.81, 9.21], [7.87, 0.42, 3.86], [5.69, 6.74, 8.93], [1.49, 9.94, 5.38], [11.05, 9.43, 7.93], [3.71, 9.33, 7.86], [9.35, 4.28, 10.29], [5.34, 0.8, 9.24]], "La": [[9.48, 8.22, 3.79], [6.52, 6.02, 4.98], [3.37, 1.04, 1.41], [2.34, 3.26, 4.37], [4.59, 0.6, 5.31], [1.66, 6.65, 9.14], [1.94, 8.29, 2.25], [9.35, 6.28, 7.24], [1.8, 1.37, 8.42], [9.8, 4.33, 3.81], [7.44, 3.1, 7.03], [6.91, 5.66, 1.19], [7.11, 9.38, 6.92], [8.51, 8.66, 10.33]], "N": [[8.45, 0.26, 11.09], [7.03, 1.56, 2.23], [10.84, 8.63, 0.68], [1.8, 8.7, 7.78], [0.66, 0.06, 6.77], [5.0, 10.01, 1.79], [2.83, 3.75, 0.24], [6.44, 10.22, 4.73]], "O": [[4.55, 2.71, 8.83], [4.12, 7.33, 1.35], [10.1, 6.4, 2.45], [4.7, 7.51, 4.18], [9.65, 0.1, 4.89], [8.06, 7.64, 5.66], [7.75, 9.98, 2.42], [3.23, 5.38, 5.8], [5.18, 7.96, 7.35], [5.19, 1.3, 0.07], [5.06, 4.53, 2.31], [9.54, 1.82, 7.38], [8.92, 10.1, 8.32], [6.91, 1.8, 4.94], [5.06, 5.29, 10.58], [2.32, 9.97, 0.72], [7.51, 7.44, 8.54], [2.07, 0.47, 4.22], [5.86, 5.16, 7.64], [9.41, 1.88, 3.14], [4.2, 2.11, 3.41], [5.97, 10.14, 10.2], [10.44, 7.82, 9.02], [7.87, 3.55, 0.27], [11.1, 10.89, 9.43], [8.67, 4.44, 8.51], [10.58, 6.26, 4.92], [10.26, 3.73, 1.36], [5.33, 10.89, 7.43], [1.94, 7.75, 4.8], [3.41, 9.87, 5.89], [2.63, 5.59, 3.2], [3.1, 2.47, 6.49], [3.91, 7.95, 9.54], [0.18, 4.9, 10.4], [10.15, 2.34, 10.3], [10.86, 8.62, 6.02], [7.22, 7.33, 2.97], [3.4, 11.03, 9.05], [0.11, 2.36, 4.97], [8.92, 6.2, 10.98], [8.4, 4.69, 5.74], [7.51, 4.46, 3.23], [1.56, 1.33, 10.87], [7.21, 1.38, 8.71], [1.33, 2.39, 2.38], [10.75, 0.61, 1.46], [5.44, 3.8, 5.37], [0.42, 9.83, 3.51], [0.64, 6.03, 7.24], [1.67, 6.47, 0.8], [3.2, 4.91, 8.65], [6.33, 7.63, 10.9]]}}, "density": {"method": "The volume that VASP's r²SCAN+rVV10 gave after the learned potential's quench.", "known_error": "It was 4% from the measured density (root mean square) in 45 oxide glasses and dense films.", "g_per_cm3": 7.7}, "thermal_conductivity": {"method": "Calculated by the harmonic theory of Allen and Feldman, in r²SCAN+rVV10 without spin, by our plane-wave PAW DFT code. That relaxed the cell's atoms again at its volume, to 0.003 eV/Å, and found its force constants by perturbation theory, at 500 eV and Γ. They were interpolated to 4×4×4 wavevectors, with the long-ranged forces of the Born charges. A mode's diffusivity sums its couplings to the others by the heat flux, and we gave that sum's delta function a Gaussian's standard deviation of 1 meV, which is four spacings of the lower half of the modes. The modes have Bose–Einstein statistics, and the structure is frozen at every temperature. Anharmonicity, the long free paths of sound waves, any electrons' heat and a film's interfaces are left out.", "known_error": "It usually reads low, and it failed its check on films. For about 55 bulk oxide glasses at room temperature, it gave a median 0.8 of the measured value, and 0.65 to 1.1 for eight in ten. About a quarter of those were measured as diffusivities, which we multiplied by our own heat capacities. For 19 oxide and nitride films the median was 0.8 too, but that range was 0.5 to 1.6, and it predicted the changes between one laboratory's films no better than assuming none. In–Zn and In–Ga–Zn oxides read 0.45 to 0.75, and no oxide of Hf or Zr could be checked. Other temperatures are nearly unchecked, and the cold values can be much lower still, as Si₃N₄'s was at 100 K.", "cautions": ["Some of these results are doubtful; see the notes after them."], "at_300_k_w_per_m_k": 0.777, "along_x_y_and_z_at_300_k_w_per_m_k": [0.742, 0.782, 0.806], "by_temperature_w_per_m_k": {"100 K": 0.401, "150 K": 0.545, "200 K": 0.651, "250 K": 0.725, "300 K": 0.777, "400 K": 0.841, "500 K": 0.875, "600 K": 0.896}, "notes_on_the_results": {"cautions": ["In this cell, some interpolated modes away from Γ are imaginary, and are left out."]}}, "dielectric_response": {"method": "Perturbation theory in r²SCAN+rVV10 by our DFT code, on a shifted 2×2×2 mesh, with the ions' part from the harmonic modes at Γ. One soft mode can dominate that part in a cell.", "known_error": "These weren't themselves checked against measurements. In 356 oxide cells both constants were a median 2% above those of a method in VASP, whose static constant erred by about 25% against measured oxides. That one was 1.6 to 1.8 times too high for five of nine films with much La or Zr, and only 0.4 to 0.6 of the four highest measured constants, those of Nb₂O₅, SrTa₂O₆, LaLuO₃ and a bismuth borate.", "electronic_dielectric_constant": 4.5, "static_dielectric_constant": 20.5, "mean_born_charges_e": {"Al": 2.82, "Hf": 4.67, "La": 4.2, "N": -3.07, "O": -2.53}}, "run_times": ["r²SCAN+rVV10 relaxation, perturbation theory with a field and Allen–Feldman sums in our DFT code (98 atoms): 875 s on 16 vCPUs (AMD EPYC)."]}